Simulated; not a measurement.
{"formula": "MgCoSiO4", "space_group": "Pnma", "property": "magnetic ground state among collinear orders", "method": {"name": "r²SCAN+U (U = 2.3 eV on Co)", "program": "dft", "known_error": "On oxides and halides with a U in our tests, it told rightly whether a magnet has a net moment or is an antiferromagnet in 158 of 184, missed measured ordered moments by 0.3 μB on average, and gave an order to 10 of 11 that really have none. Its competing phases and elements may have used any of our builds. Put on one zero, their energies agreed within 0.13 meV per atom in nine of ten, but about one magnetic run in fifty ended in another state."}, "notes": ["The moments are spins alone, and a site's is that within a sphere whose radius is about 0.4 of its atom's shortest bond.", "In our tests on oxides, the gap in r²SCAN with a U missed measured ones by 0.5 eV on average, and was about as often too wide as too narrow."], "caution": "Some of these results are doubtful; see the notes after them.", "values": {"magnetic_order": "antiferromagnetic", "kind_of_order_is_decided_in_this_method": true, "net_moment_μB_per_formula_unit": 0.0, "site_moments_μB": {"Co": [2.62, -2.62]}, "list_of_orders": [{"order": "the ground state's order (spins opposed in all of the Co–Co pairs at 3.89 Å, none at 4.77 Å and all at 5.42 Å)", "energy_meV_per_magnetic_atom": -10.7}, {"order": "spins opposed in all of the Co–Co pairs at 3.89 Å, none at 4.77 Å and none at 5.42 Å", "energy_meV_per_magnetic_atom": -8.4}, {"order": "spins opposed in half of the Co–Co pairs at 3.89 Å, none at 4.77 Å and half at 5.42 Å", "energy_meV_per_magnetic_atom": -6.6}, {"order": "spins opposed in half of the Co–Co pairs at 3.89 Å, all at 4.77 Å and half at 5.42 Å", "energy_meV_per_magnetic_atom": -6.6}, {"order": "parallel spins", "energy_meV_per_magnetic_atom": 0}]}, "structure": {"cell": {"a": 10.2, "b": 6.02, "c": 4.775}, "sites": [["Mg", "4a", 0, 0, 0], ["Co", "4c", 0.2207, 0.25, 0.4885], ["Si", "4c", 0.4054, 0.25, 0.9262], ["O", "4c", 0.0517, 0.25, 0.7264], ["O", "4c", 0.4118, 0.25, 0.2637], ["O", "8d", 0.1631, 0.5334, 0.2769]], "relaxed_in": "r²SCAN+U (U = 2.3 eV on Co)", "starting_structure": "a calculated one from the Materials Project"}, "ground_state": {"method": "r²SCAN+U", "program": "dft", "energy_above_hull_meV_per_atom": 13}, "notes_on_the_results": {"notes": ["By their coarse meshes of k-points, the list's energies can be several meV off.", "Spins are opposed in all of the Co–Co pairs at 3.89 Å and in none at 4.77 Å. The spins form alternating (010) layers, 3.0 Å apart.", "This is the lowest state found from 14 collinear starts. The list's distances and energies, per Co, are from rougher runs with fewer k-points, on the structure relaxed from parallel spins. With the full k-points, and relaxed only where that promised a gain, this state lies 10.7 meV per Co below parallel spins. Relaxing this order promised next to no gain, so its structure is the one to which the parallel start relaxed. The list leaves out further states, from −6.2 up.", "The electrons with a U may settle in several states, and this is the lowest that a search found in this cell. A run that starts from free atoms' orbitals, with high parallel spins, ends instead in another insulating state. That lies 2 meV per atom above the lowest state that a search of the orbitals finds, with both on a starting guess that a learned potential had relaxed and DFT hadn't."]}}